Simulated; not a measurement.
{"formula": "SrYAgSe2S", "space_group": "Cmcm", "property": "Seebeck coefficient against doping and temperature", "of": {"carriers": "holes"}, "method": {"name": "Boltzmann equation at a constant relaxation time, on r²SCAN's bands with spin–orbit coupling", "program": "The DFT code and BoltzTraP2 26.3.1", "known_error": "In our only tests with gaps over 1 eV in r²SCAN, on three oxides and TiCoSb, whose gaps reach 2.2 eV, it fell short of all 14 measured coefficients, typically by a third. Our checks add no k-points between the lines that a note describes, so a value can occasionally be off by several times what they show, above all where many bands cross near an edge, as in a supercell."}, "notes": ["Each mass is that of one parabolic band with as many holes and the same conductivity or Seebeck coefficient.", "The values without an axis are for grains of all orientations side by side.", "While one sign of carrier conducts, the coefficient depends on how the relaxation time changes with energy, and not on its length. The second set of values has scattering in proportion to the density of states, which in doped crystals missed measurements by more, nearly always falling short, and sometimes had the wrong sign.", "Doping only moves the Fermi level in the static crystal's bands, which is crude at 10²¹ per cm³. Phonon drag and polarons are left out, and whether the crystal can be so doped or so heated isn't calculated.", "The remaining notes are on the crystal's structure and ground state.", "r²SCAN puts Cu's and Ag's filled d levels too high, so such a compound's gap is typically 0.6 to 1.1 eV too narrow, and can close."], "caution": "Some of these results are doubtful; see the notes after them.", "structure": {"cell": {"a": 4.161, "b": 13.646, "c": 10.41}, "sites": [["Ag", "4c", 0, 0.4753, 0.25], ["Sr", "4c", 0, 0.7426, 0.25], ["Y", "4a", 0, 0, 0], ["Se", "8f", 0, 0.3572, 0.0538], ["S", "4c", 0, 0.0826, 0.25]], "relaxed_in": "r²SCAN", "starting_structure": "a calculated one from the Open Quantum Materials Database"}, "values": {"net_doping_per_cm3": [1e+18, 1e+19, 1e+20, 1e+21], "seebeck_coefficient_microvolt_per_K": {"300 K": [473, 284, 134, 51], "600 K": [604, 408, 226, 97], "900 K": [680, 482, 291, 135]}, "seebeck_coefficient_with_scattering_by_density_of_states_microvolt_per_K": {"300 K": [382, 193, 64, 13], "600 K": [504, 308, 135, 33], "900 K": [578, 381, 194, 56]}, "seebeck_coefficient_by_axis_microvolt_per_K": {"a": {"300 K": [454, 265, 125, 53], "600 K": [594, 398, 221, 99], "900 K": [675, 478, 288, 134]}, "b": {"300 K": [492, 301, 143, 58], "600 K": [620, 423, 239, 101], "900 K": [691, 493, 300, 134]}, "c": {"300 K": [497, 306, 140, 30], "600 K": [601, 404, 215, 83], "900 K": [671, 474, 282, 139]}}, "conductivity_over_relaxation_time_1e18_per_ohm_m_s": {"300 K": [0.037, 0.35, 3.0, 21], "600 K": [0.029, 0.28, 2.7, 21], "900 K": [0.024, 0.24, 2.3, 19]}, "conductivity_over_relaxation_time_by_axis_1e18_per_ohm_m_s": {"a": {"300 K": [0.058, 0.55, 4.2, 28], "600 K": [0.04, 0.4, 3.6, 28], "900 K": [0.033, 0.32, 3.1, 25]}, "b": {"300 K": [0.032, 0.32, 3.0, 25], "600 K": [0.029, 0.29, 2.8, 24], "900 K": [0.026, 0.26, 2.5, 22]}, "c": {"300 K": [0.02, 0.2, 2.0, 11], "600 K": [0.017, 0.17, 1.6, 10], "900 K": [0.014, 0.14, 1.3, 9.9]}}, "undoped_seebeck_coefficient_microvolt_per_K": {"900 K": -234}, "undoped_seebeck_coefficient_with_scattering_by_density_of_states_microvolt_per_K": {"900 K": -568}, "undoped_seebeck_coefficient_by_axis_microvolt_per_K": {"a": {"900 K": -380}, "b": {"900 K": -47}, "c": {"900 K": null}}, "undoped_conductivity_over_relaxation_time_1e18_per_ohm_m_s": {"900 K": 7.5e-05}, "undoped_conductivity_over_relaxation_time_by_axis_1e18_per_ohm_m_s": {"a": {"900 K": 0.00012}, "b": {"900 K": 6.7e-05}, "c": {"900 K": 3.9e-05}}, "undoped_carriers_of_each_sign_per_cm3": {"900 K": 1200000000000000.0}, "fermi_level_below_the_valence_band_top_eV": {"300 K": [-0.07, -0.01, 0.08, 0.26], "600 K": [-0.22, -0.1, 0.03, 0.24], "900 K": [-0.4, -0.22, -0.03, 0.21]}, "conductivity_mass_in_electron_masses": {"300 K": [0.77, 0.79, 0.93, 1.3], "600 K": [0.98, 0.99, 1.1, 1.4], "900 K": [1.2, 1.2, 1.2, 1.5]}, "seebeck_mass_in_electron_masses": {"300 K": [0.85, 0.89, 1.1, 1.7], "600 K": [1.2, 1.2, 1.3, 1.7], "900 K": [1.4, 1.4, 1.5, 1.8]}, "highest_power_factor_over_relaxation_time_1e10_W_per_m_K2_s": {"300 K": 5.6, "600 K": 19, "900 K": 35}, "doping_at_that_power_factor_per_cm3": {"300 K": 2e+20, "600 K": 1e+21, "900 K": 1e+21}, "seebeck_coefficient_at_that_power_factor_microvolt_per_K": {"300 K": 107, "600 K": 97, "900 K": 135}, "with_a_coefficient_of_at_least_100_microvolt_per_K": {"highest_power_factor_over_relaxation_time_1e10_W_per_m_K2_s": {"600 K": 19}, "doping_at_that_power_factor_per_cm3": {"600 K": 9e+20}, "seebeck_coefficient_at_that_power_factor_microvolt_per_K": {"600 K": 100}}, "gap_of_these_bands_eV": 1.79}, "ground_state": {"method": "r²SCAN", "program": "dft", "energy_above_hull_meV_per_atom": 19, "magnetic_order": "none"}, "notes_on_the_results": {"notes": ["The bands have a gap of 1.79 eV, against a gap of 1.84 eV without spin–orbit coupling.", "Within 0.3 eV of their top, the valence bands have maxima at Γ (one valley), at Γ (one valley, 0.06 eV lower) and at Γ (one valley, 0.23 eV lower).", "The sums count the calculated bands' states within 1.2 eV of the band edges, with BoltzTraP2's limit on the Fermi function's argument (fd._FD_XMAX) set to 60. For the second set, our script finds the mean squared velocity at each energy in bins of 0.005 meV, on up to eight randomly shifted k-meshes.", "BoltzTraP2 interpolated the bands from 309 k-points that symmetry leaves distinct, and misses further points near the edges by about 1 meV. The crystal's lattice planes lie up to 10.4 Å apart, so each k-point near a band edge was put on a line of 12 across the zone, at right angles to those planes. As a check, the sums were repeated with lines of half as many, and with a Fourier series that is smoother from one line to the next, each time with other random shifts. That changes the given tables of Seebeck coefficients and conductivities by 2% or less, with a coefficient's size taken as at least 86 μV/K and at most 500. Any that it changes by over 5%, or doesn't give, is null, as is an axis's coefficient wherever its conductivity is. So is any mass or power factor that rests on one, or itself changes by over 10%, or whose best doping isn't settled.", "The undoped values hang on the gap, and the coefficient above all on the assumption that electrons and holes have the same relaxation time. At 900 K they hold only for a perfect crystal, since a real one's defects can outnumber so few carriers. At 300 and 600 K so few carriers cross the gap that they aren't given.", "The highest power factor is sought among the dopings of 10¹⁷ to 10²¹ per cm³ that give the coefficient the carriers' own sign, and leave the Fermi level within 0.5 eV of the gap. At 600 and 900 K it is still rising at one of those limits. At 600 K its coefficient is under 100 μV/K in size, so the carriers' own conduction of heat would leave a poor thermoelectric."]}, "run_times": {"this_property": ["r²SCAN+SOC single point with band energies, 3 runs (12 atoms, 48 k-points): from 32 s (bands at 89 k-points) to 39 s (bands at 34 k-points) on 16 vCPUs (Intel Xeon), summing to 1.8 min.", "r²SCAN+SOC single point with band energies (12 atoms, 48 k-points, bands at 170 k-points): 2.2 min on 16 vCPUs (Intel Xeon).", "BoltzTraP2, band interpolation and Boltzmann transport, 3 runs (12 atoms, 10 bands): from 9 s (309 irreducible k-points) to 11 s (205 irreducible k-points) on 4 vCPUs (AMD EPYC), summing to 31 s.", "BoltzTraP2, band interpolation and search for valleys (12 atoms, 10 bands, 145 irreducible k-points): 3 s on 4 vCPUs (AMD EPYC).", "Together these used 67 vCPU-minutes."]}}